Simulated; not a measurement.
{"material": "YIr on 3C-SiC(001)", "family": "contacts to silicon carbide", "design": {"semiconductor": "3C-SiC", "face": "(001)", "contact": "YIr"}, "name": "YIr on 3C-SiC(001)", "semiconductor": "3C-SiC", "semiconductor_face": "(001)", "contact": "YIr", "contact_structure": "relaxed from COD 1523282", "contact_space_group": "Pm-3m", "spin": "none, so any magnetic order is left out", "terminating_element": null, "segregated_element": null, "method": "Periodic cells of alternating semiconductor and contact, each with two interfaces and its own orientation of the contact, which takes the strain. The learned potential PET-MAD chose each cell's endings and arrangement. Our DFT code then relaxed all but the semiconductor's middle in r²SCAN (PAW, 480 eV). A barrier joins r²SCAN's Fermi level to the bulk's HSE06 band edges through the electrostatic potential in that middle, with spin–orbit coupling in the valence edge. It and the interface energy are means of the cell's two interfaces. The interface energy is against the bulk semiconductor and the strained contact, whose strain energy is the learned potential's, at the chemical potentials given, which are in the middle of any range that is left free, and against the pure element for any added atoms. That with no reservoir has each cell at the potentials that favour it least, of those that the two crystals allow. A relaxation has settled once its forces are under 0.12 eV/Å and the next step promises under 0.03 eV, or once they are under 0.35 eV/Å and two steps have gained under 0.03 eV.", "check_against_measurements": {"summary": "This method failed its comparison with measurements on such contacts. Against 8 published barriers of cleanly laid or reacted contacts on bare 6H-SiC, it was 0.39 eV off (root mean square), and 0.18 eV too high on average. Seven more, on oxygen-covered 3C-SiC, were 0.71 eV too low. Over all 15, the difference between two contacts was 0.51 eV off, which is worse than the 0.41 eV of predicting none, and had the right sign in only 12 of 23 pairs that differ by 0.2 eV or more. Most compounds, and interface energies, are unchecked. The calculated gaps are 0.11 to 0.14 eV under the measured ones in Hara's thesis (Kyoto University). So these values are this method's, and aren't known to be a real contact's.", "properties": {}}, "notes": ["with one cell, the barrier is that of the arrangement found, and another search could give a different one", "every interface is clean and at 0 K; the search lets the outer 3 to 4 Å of each crystal mix, which for a reactive metal can take up most or all of the contact, as that may be only 11 Å thick", "the search is short and can miss the lowest arrangement, and the barriers have no image lowering or band bending", "the k-mesh is shifted to leave out the zone's centre, so states at a band's very edge aren't sampled; a negative barrier means that the Fermi level lies in the band, and its size is rough", "VASP supplied the band edges' small steps from the k-mesh to the true extrema, and the spin–orbit shift"], "electron_barrier_eV": 0.43, "hole_barrier_eV": 1.79, "hse06_band_gap_eV": 2.22, "interface_energy_J_per_m2": 1.51, "interface_energy_with_no_reservoir_J_per_m2": 1.93, "values_are": "means over the cells", "cells_without_a_result": 0, "barrier_standard_error_eV": 0.27, "barrier_standard_error_is": "from the 0.27 eV by which such a contact's cells usually scatter", "chemical_potentials_against_the_elements_eV": {"Si": -0.36, "C": -0.36, "Y": -0.88, "Ir": -0.88}, "cells": [{"contact_face": "(100)", "contact_strains_percent": [0.8, 0.8], "area_angstrom2": 47.4, "formula": "C55Ir16Si62Y16", "electron_barrier_eV": 0.43, "hole_barrier_eV": 1.79, "interface_energy_J_per_m2": 1.51, "k_mesh": [4, 4, 1], "largest_force_eV_per_angstrom": 0.087, "relaxation_settled": true, "thickest_mixed_layer_angstrom": 0.0, "contact_atoms": 32, "contact_atoms_over_3.6_angstrom_from_the_semiconductors": 20, "structure_from_the_learned_potential": {"lattice_angstrom": [[3.079, 6.157, 0.0], [-6.157, 3.079, 0.0], [3.081, 1.527, 40.406]], "species": ["Y", "Y", "Y", "Y", "Ir", "Ir", "Si", "Si", "Si", "Si", "Si", "Si", "C", "C", "C", "C", "C", "Si", "Si", "Si", "Si", "Si", "C", "C", "C", "C", "C", "Si", "Si", "Si", "Si", "Si", "C", "C", "C", "C", "C", "Si", "Si", "Si", "Si", "Si", "C", "C", "C", "C", "C", "Si", "Si", "Si", "Si", "Si", "C", "C", "C", "C", "C", "Si", "Si", "Si", "Si", "Si", "C", "C", "C", "C", "C", "Si", "Si", "Si", "Si", "Si", "C", "C", "C", "C", "C", "Si", "Si", "Si", "Si", "Si", "C", "C", "C", "C", "C", "Si", "Si", "Si", "Si", "Si", "C", "C", "C", "C", "C", "Si", "Si", "Si", "Si", "Si", "C", "C", "C", "C", "C", "Si", "Si", "Si", "Si", "Si", "C", "C", "C", "C", "C", "Si", "Si", "Si", "Si", "Si", "Si", "Ir", "Ir", "Y", "Y", "Y", "Y", "Ir", "Ir", "Ir", "Ir", "Y", "Y", "Y", "Y", "Ir", "Ir", "Ir", "Ir", "Y", "Y", "Y", "Y", "Ir", "Ir", "Ir", "Ir"], "cartesian_positions_angstrom": [[-0.726, 0.751, -15.704], [-2.35, 5.411, -15.702], [0.816, 3.92, -15.668], [-3.886, 2.247, -15.665], [-1.532, 3.084, -14.154], [-4.629, 4.625, -13.947], [0.765, 7.069, -13.143], [-0.766, 5.257, -13.137], [-3.042, 6.055, -12.577], [-0.041, 0.115, -12.575], [-3.154, 3.313, -12.49], [0.074, 2.858, -12.478], [-3.08, 7.703, -11.582], [-0.035, 4.496, -11.51], [-3.045, 1.676, -11.514], [-3.069, 4.688, -11.28], [-0.013, 1.48, -11.275], [1.523, 4.642, -10.446], [-1.524, 7.685, -10.448], [-1.51, 4.599, -10.307], [-1.573, 1.57, -10.307], [-4.618, 4.623, -10.255], [-1.513, 6.178, -9.29], [1.513, 6.148, -9.289], [1.533, 3.131, -9.266], [-4.612, 3.038, -9.265], [-1.54, 3.084, -9.21], [-3.085, 9.221, -8.188], [-3.071, 6.18, -8.189], [0.0, 6.161, -8.171], [0.008, 3.094, -8.152], [-3.086, 3.071, -8.152], [0.004, 1.533, -7.092], [-3.082, 4.632, -7.092], [-3.079, 7.7, -7.081], [-0.004, 4.63, -7.071], [0.004, 7.692, -7.07], [-4.617, 4.62, -5.995], [-1.544, 4.623, -5.99], [-1.533, 1.538, -5.99], [1.54, 4.62, -5.987], [-1.539, 7.697, -5.987], [-4.617, 3.081, -4.902], [1.538, 3.079, -4.902], [1.542, 6.158, -4.899], [-1.54, 3.08, -4.903], [-1.542, 6.159, -4.899], [0.0, 6.157, -3.81], [-3.079, 3.079, -3.81], [-3.079, 6.157, -3.81], [0.0, 0.0, -3.81], [0.0, 3.079, -3.81], [-3.079, 1.539, -2.721], [-3.079, 4.618, -2.721], [-3.079, 7.696, -2.721], [0.0, 1.539, -2.721], [0.0, 4.618, -2.721], [1.539, 4.618, -1.633], [-1.539, 1.539, -1.633], [-1.539, 4.618, -1.633], [-1.539, 7.696, -1.633], [-4.618, 4.618, -1.633], [1.539, 6.157, -0.544], [-1.539, 3.079, -0.544], [-1.539, 6.157, -0.544], [-4.618, 3.079, -0.544], [1.539, 3.079, -0.544], [-3.079, 6.157, 0.544], [0.0, 0.0, 0.544], [0.0, 3.079, 0.544], [0.0, 6.157, 0.544], [-3.079, 3.079, 0.544], [-3.079, 7.696, 1.633], [0.0, 1.539, 1.633], [0.0, 4.618, 1.633], [-3.079, 1.539, 1.633], [-3.079, 4.618, 1.633], [-1.539, 4.618, 2.721], [-1.539, 7.696, 2.721], [-4.618, 4.618, 2.721], [1.539, 4.618, 2.721], [-1.539, 1.539, 2.721], [-1.539, 6.157, 3.81], [-4.618, 3.079, 3.81], [1.539, 3.079, 3.81], [1.539, 6.157, 3.81], [-1.539, 3.079, 3.81], [0.001, 3.077, 4.896], [0.003, 6.161, 4.899], [-3.078, 3.077, 4.903], [-3.081, 6.15, 4.899], [-0.0, -0.002, 4.896], [-3.084, 7.69, 5.979], [0.008, 4.62, 5.979], [0.0, 1.537, 5.989], [-3.068, 1.542, 6.001], [-3.087, 4.612, 6.001], [-1.526, 4.607, 7.063], [-1.549, 7.7, 7.063], [1.541, 4.614, 7.08], [-1.52, 1.526, 7.098], [-4.636, 4.622, 7.098], [-1.538, 6.153, 8.122], [-1.493, 3.079, 8.174], [-4.664, 3.07, 8.173], [1.555, 6.125, 8.199], [1.525, 3.102, 8.2], [-3.078, 3.073, 9.163], [-3.052, 6.183, 9.216], [-0.024, 6.12, 9.218], [0.018, 3.088, 9.355], [3.063, 6.137, 9.355], [-3.013, 1.523, 10.186], [-3.142, 4.623, 10.186], [-2.949, 7.658, 10.421], [-0.13, 4.645, 10.422], [-0.001, 1.534, 10.491], [-1.31, 7.769, 11.396], [-1.766, 4.538, 11.395], [-4.51, 4.651, 11.485], [-1.648, 1.496, 11.486], [-3.712, 6.929, 12.047], [0.632, 5.377, 12.051], [-3.07, 3.074, 12.859], [-1.541, 6.153, 13.067], [-0.697, 3.802, 14.571], [-2.374, 8.502, 14.572], [-3.868, 5.34, 14.608], [0.792, 6.964, 14.608], [-1.54, 6.153, 16.172], [1.539, 4.614, 16.286], [-3.078, 3.075, 16.202], [-0.001, 1.536, 16.258], [-0.767, 3.847, 17.96], [-3.84, 5.382, 17.968], [0.767, 6.92, 17.969], [-2.305, 8.457, 17.959], [-1.536, 6.152, 19.639], [1.543, 4.612, 19.699], [-3.075, 3.073, 19.64], [0.003, 1.534, 19.645], [-0.762, 3.843, 21.354], [-3.841, 5.384, 21.344], [0.774, 6.916, 21.343], [-2.305, 8.458, 21.352], [-1.535, 6.15, 23.102], [1.545, 4.609, 23.142], [-3.072, 3.071, 23.06], [0.003, 1.532, 23.033]]}, "structure_relaxed_in_r2scan": {"lattice_angstrom": [[3.079, 6.157, 0.0], [-6.157, 3.079, 0.0], [3.053, 1.583, 40.414]], "species": ["Y", "Y", "Y", "Y", "Ir", "Ir", "Si", "Si", "Si", "Si", "Si", "Si", "C", "C", "C", "C", "C", "Si", "Si", "Si", "Si", "Si", "C", "C", "C", "C", "C", "Si", "Si", "Si", "Si", "Si", "C", "C", "C", "C", "C", "Si", "Si", "Si", "Si", "Si", "C", "C", "C", "C", "C", "Si", "Si", "Si", "Si", "Si", "C", "C", "C", "C", "C", "Si", "Si", "Si", "Si", "Si", "C", "C", "C", "C", "C", "Si", "Si", "Si", "Si", "Si", "C", "C", "C", "C", "C", "Si", "Si", "Si", "Si", "Si", "C", "C", "C", "C", "C", "Si", "Si", "Si", "Si", "Si", "C", "C", "C", "C", "C", "Si", "Si", "Si", "Si", "Si", "C", "C", "C", "C", "C", "Si", "Si", "Si", "Si", "Si", "C", "C", "C", "C", "C", "Si", "Si", "Si", "Si", "Si", "Si", "Ir", "Ir", "Y", "Y", "Y", "Y", "Ir", "Ir", "Ir", "Ir", "Y", "Y", "Y", "Y", "Ir", "Ir", "Ir", "Ir", "Y", "Y", "Y", "Y", "Ir", "Ir", "Ir", "Ir"], "cartesian_positions_angstrom": [[-0.723, 0.673, -15.675], [-2.346, 5.35, -15.584], [0.828, 3.864, -15.696], [-3.84, 2.25, -15.587], [-1.407, 2.989, -14.162], [-4.748, 4.669, -13.905], [0.794, 7.044, -13.112], [-0.744, 5.223, -13.14], [-3.076, 6.055, -12.598], [-0.045, 0.108, -12.553], [-3.151, 3.336, -12.592], [0.076, 2.865, -12.411], [-3.08, 7.694, -11.577], [-0.038, 4.506, -11.487], [-3.048, 1.687, -11.537], [-3.061, 4.668, -11.308], [-0.014, 1.474, -11.237], [1.533, 4.643, -10.432], [-1.525, 7.68, -10.452], [-1.522, 4.596, -10.298], [-1.583, 1.577, -10.294], [-4.603, 4.61, -10.261], [-1.517, 6.174, -9.285], [1.507, 6.149, -9.281], [1.539, 3.12, -9.262], [-4.606, 3.033, -9.26], [-1.545, 3.086, -9.198], [-3.083, 9.224, -8.189], [-3.072, 6.176, -8.185], [-0.005, 6.157, -8.167], [0.009, 3.09, -8.153], [-3.088, 3.068, -8.145], [0.006, 1.532, -7.089], [-3.086, 4.629, -7.086], [-3.079, 7.7, -7.08], [-0.005, 4.625, -7.068], [0.004, 7.689, -7.065], [-4.618, 4.619, -5.991], [-1.545, 4.621, -5.989], [-1.534, 1.536, -5.989], [1.539, 4.62, -5.987], [-1.54, 7.696, -5.986], [-4.616, 3.08, -4.9], [1.537, 3.079, -4.9], [1.542, 6.157, -4.897], [-1.54, 3.078, -4.901], [-1.543, 6.157, -4.897], [0.0, 6.157, -3.81], [-3.079, 3.079, -3.81], [-3.079, 6.157, -3.81], [0.0, 0.0, -3.81], [0.0, 3.079, -3.81], [-3.079, 1.539, -2.721], [-3.079, 4.618, -2.721], [-3.079, 7.696, -2.721], [0.0, 1.539, -2.721], [0.0, 4.618, -2.721], [1.539, 4.618, -1.633], [-1.539, 1.539, -1.633], [-1.539, 4.618, -1.633], [-1.539, 7.696, -1.633], [-4.618, 4.618, -1.633], [1.539, 6.157, -0.544], [-1.539, 3.079, -0.544], [-1.539, 6.157, -0.544], [-4.618, 3.079, -0.544], [1.539, 3.079, -0.544], [-3.079, 6.157, 0.544], [0.0, 0.0, 0.544], [0.0, 3.079, 0.544], [0.0, 6.157, 0.544], [-3.079, 3.079, 0.544], [-3.079, 7.696, 1.633], [0.0, 1.539, 1.633], [0.0, 4.618, 1.633], [-3.079, 1.539, 1.633], [-3.079, 4.618, 1.633], [-1.539, 4.618, 2.721], [-1.539, 7.696, 2.721], [-4.618, 4.618, 2.721], [1.539, 4.618, 2.721], [-1.539, 1.539, 2.721], [-1.539, 6.157, 3.81], [-4.618, 3.079, 3.81], [1.539, 3.079, 3.81], [1.539, 6.157, 3.81], [-1.539, 3.079, 3.81], [0.001, 3.079, 4.898], [0.003, 6.162, 4.899], [-3.078, 3.079, 4.901], [-3.081, 6.153, 4.899], [-0.001, 0.001, 4.898], [-3.085, 7.693, 5.978], [0.007, 4.622, 5.978], [0.001, 1.54, 5.992], [-3.069, 1.546, 5.998], [-3.087, 4.612, 5.998], [-1.529, 4.609, 7.06], [-1.549, 7.706, 7.059], [1.54, 4.619, 7.077], [-1.523, 1.534, 7.098], [-4.632, 4.624, 7.098], [-1.538, 6.158, 8.108], [-1.497, 3.084, 8.173], [-4.66, 3.072, 8.172], [1.553, 6.131, 8.195], [1.528, 3.108, 8.193], [-3.079, 3.076, 9.173], [-3.046, 6.191, 9.206], [-0.029, 6.128, 9.207], [0.022, 3.089, 9.349], [3.06, 6.145, 9.353], [-3.023, 1.521, 10.19], [-3.134, 4.636, 10.178], [-2.943, 7.661, 10.429], [-0.127, 4.654, 10.42], [0.001, 1.539, 10.484], [-1.301, 7.768, 11.427], [-1.767, 4.546, 11.397], [-4.513, 4.65, 11.481], [-1.64, 1.514, 11.487], [-3.717, 6.922, 12.036], [0.635, 5.385, 12.039], [-3.065, 3.1, 12.804], [-1.552, 6.134, 13.087], [-0.72, 3.813, 14.571], [-2.357, 8.488, 14.555], [-3.894, 5.342, 14.559], [0.801, 6.967, 14.545], [-1.542, 6.151, 16.197], [1.539, 4.617, 16.27], [-3.082, 3.071, 16.219], [-0.006, 1.53, 16.252], [-0.771, 3.844, 17.972], [-3.847, 5.38, 17.965], [0.764, 6.922, 17.966], [-2.309, 8.458, 17.963], [-1.54, 6.151, 19.653], [1.539, 4.612, 19.676], [-3.076, 3.071, 19.67], [-0.002, 1.533, 19.657], [-0.764, 3.844, 21.38], [-3.849, 5.382, 21.362], [0.769, 6.913, 21.38], [-2.31, 8.463, 21.356], [-1.534, 6.14, 23.107], [1.535, 4.61, 23.126], [-3.048, 3.058, 23.078], [-0.027, 1.554, 23.061]]}}], "notes_on_the_results": {"notes": ["the search could add or remove atoms at the chemical potentials given, as if from a reservoir, and the interface energy includes what that gained; had the two crystals been their only source, with pure elements left over, the same cells would give 1.93 J/m², or less if those elements reacted in turn"]}, "run_times": ["structure search with the learned potential PET-MAD (149 atoms): 551 s on 16 vCPUs (AMD EPYC).", "r²SCAN relaxation in our DFT code (149 atoms): 219 s on 16 vCPUs (Intel Xeon).", "r²SCAN single point in our DFT code (149 atoms): 360 s on 16 vCPUs (Intel Xeon)."]}